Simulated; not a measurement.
{"formula": "LaVS3", "space_group": "Pnma", "property": "magnetic ordering temperature, exchange couplings and magnons", "method": {"name": "r²SCAN fit to collinear orders' energies, with a classical Monte Carlo", "program": "The DFT code and UppASD 6.0.2", "known_error": "On insulators in our tests, it came within a quarter of the measured ordering temperature for 8 of 17, and was mostly too high."}, "notes": ["These values belong to the calculated collinear order, which may well not be the real one, and another order would have others.", "The couplings are from the energies of collinear orders, with the relaxed crystal held. 12 runs were made, in cells of up to 40 atoms. The k-meshes have 24 to 48 points.", "The Curie–Weiss temperature is much rougher than an ordering temperature, and can have the wrong sign where couplings compete.", "A coupling's neighbours are the number of such pairs that an atom of its first site has, on average.", "With the same couplings, quantum spins S would have mean-field and Curie–Weiss temperatures (S + 1)/S times as large as these classical ones.", "The remaining notes are on the crystal's structure and ground state.", "r²SCAN can choose the wrong magnetic order, or give one to a crystal that really has none."], "caution": "Some of these results are doubtful; see the notes after them.", "values": {"curie_temperature_K": null, "mean_field_temperature_K": 724, "curie_weiss_temperature_K": 724, "model_keeps_the_order": true, "magnon_bandwidth_meV": 306, "spin_wave_stiffness_meV_Å2": 45, "exchange_stiffness_pJ_per_m": 0.36, "mean_spins_with_what_they_induce_μB": {"V": 2.0}, "chief_couplings": [{"pair": "V–V", "distance_Å": 3.16, "neighbours": 2, "J_meV": 75.0}, {"pair": "V–V", "distance_Å": 3.83, "neighbours": 2, "J_meV": 18.1}, {"pair": "V–V", "distance_Å": 6.66, "neighbours": 2, "J_meV": -1.1}, {"pair": "V–V", "distance_Å": 7.13, "neighbours": 4, "J_meV": 0.8}]}, "structure": {"cell": {"a": 7.829, "b": 3.833, "c": 13.278}, "sites": [["La", "4c", 0.0811, 0.25, 0.168], ["V", "4c", 0.361, 0.25, 0.9527], ["S", "4c", 0.2049, 0.25, 0.7912], ["S", "4c", 0.3298, 0.25, 0.5048], ["S", "4c", 0.4755, 0.25, 0.1126]], "relaxed_in": "r²SCAN", "starting_structure": "a calculated one from the Materials Project"}, "ground_state": {"method": "r²SCAN", "program": "dft", "energy_above_hull_meV_per_atom": 0, "magnetic_order": "ferromagnetic", "kind_of_order_is_decided_in_this_method": false}, "notes_on_the_results": {"notes": ["They are fitted to E = −Σ J e·e over pairs of unit vectors, so a positive J favours parallel spins. There are 5 couplings, out to 7.1 Å, which take in those of longer bonds. Of the couplings, 1 is too small to tell from none, and taken as none. The fit has no separate term for one bond within that reach. The fit misses the energies by 0.47 meV per spin, where those energies span 150 meV per spin.", "All of one atom's couplings add up to: V +187 meV.", "In the model this order is stable against every small turn, so no spiral, canting or other order lies lower.", "In a classical Monte Carlo (UppASD) it orders at 89 K, against 724 K in mean field. Its couplings of over a twentieth of the strongest join the spins only into chains. The Monte Carlo's figure then rests on what little holds the order together, and on the shape of the sample that was simulated, so it isn't given as a value. Whether and where the real crystal orders would also depend on quantum fluctuations and on the anisotropy, which is left out.", "The magnons are from linear spin-wave theory without anisotropy. Their stiffness is the geometric mean of three principal values that run from 7.4 to 550 meV Å².", "The remaining notes are on the crystal's structure and ground state.", "The magnetic order is undecided, since the lowest states are too close to rank with confidence.", "The gap depends on the order: in r²SCAN and on the same k-points, another state, with opposed spins and no net moment, has a gap that is 0.15 eV wider.", "Without a U, the gap in r²SCAN of a compound with moments on an open d shell can be several times too narrow."]}, "run_times": {"this_property": ["r²SCAN single point, 3 runs (20 atoms, 48 k-points, spin-polarised): 32 to 80 s each on 4 vCPUs (AMD EPYC), summing to 3.1 min.", "r²SCAN single point, 9 runs (spin-polarised): from 13 s (20 atoms, 48 k-points) to 46 s (40 atoms, 32 k-points) on 16 vCPUs (AMD EPYC), summing to 3.9 min.", "UppASD, classical Heisenberg Monte Carlo temperature scan with the model's ground state and spin waves (4 spins and 20 couplings per cell, supercells of some thousands of spins): 14 s on 16 vCPUs (Intel Xeon).", "Together these used 78 vCPU-minutes."]}}